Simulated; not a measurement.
{"formula": "HfVF6", "space_group": "Fm-3m", "property": "magnetic ground state among collinear orders", "method": {"name": "r²SCAN+U (U = 1 eV on V)", "program": "dft", "known_error": "On oxides and halides with a U in our tests, it told rightly whether a magnet has a net moment or is an antiferromagnet in 158 of 184, missed measured ordered moments by 0.3 μB on average, and gave an order to 10 of 11 that really have none."}, "notes": ["The moments are spins alone, and a site's is that within a sphere whose radius is about 0.4 of its atom's shortest bond.", "The values with spin–orbit coupling rest on a further run, with no atom moved and the spins started along c. All the others leave it out.", "In our tests on five chlorides and bromides, the gap in r²SCAN with a U was up to 1.5 eV too narrow. We have tested no fluoride, whose gap may be several eV too narrow."], "caution": "Some of these results are doubtful; see the notes after them.", "structure": {"cell": {"a": 8.143}, "sites": [["Hf", "4a", 0, 0, 0], ["V", "4b", 0.5, 0.5, 0.5], ["F", "24e", 0.2456, 0, 0]], "relaxed_in": "r²SCAN+U (U = 1 eV on V)", "starting_structure": "a measured one from the Crystallography Open Database"}, "values": {"magnetic_order": "antiferromagnetic", "kind_of_order_is_decided_in_this_method": true, "net_moment_μB_per_formula_unit": 0.0, "site_moments_μB": {"V": [2.27, -2.27]}, "with_spin_orbit": {"sizes_of_spin_moments_μB": {"V": 2.27}}, "without_it_on_the_same_k_points": {"sizes_of_spin_moments_μB": {"V": 2.27}}, "list_of_orders": [{"order": "the ground state's order (spins opposed in 2/3 of the V–V pairs at 5.76 Å)", "energy_meV_per_magnetic_atom": -2.0}, {"order": "spins opposed in half of the V–V pairs at 5.76 Å", "energy_meV_per_magnetic_atom": -1.9}, {"order": "parallel spins", "energy_meV_per_magnetic_atom": 0}, {"order": "no moments", "energy_meV_per_magnetic_atom": 3570}]}, "ground_state": {"method": "r²SCAN+U", "program": "dft", "energy_above_hull_meV_per_atom": 0}, "notes_on_the_results": {"notes": ["By their coarse meshes of k-points, the list's energies can be several meV off.", "Spins are opposed in 2/3 of the V–V pairs at 5.76 Å and in none at 8.14 Å. The spins form alternating (100) layers, 4.1 Å apart.", "This is the lowest state found from four collinear starts. The list's distances and energies, per V, are from rougher runs with fewer k-points, on the structure relaxed from parallel spins. With the full k-points, and relaxed only where that promised a gain, this state lies 2.3 meV per V below parallel spins. In the list, the state at +3570 is a metal."]}}